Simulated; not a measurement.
{"formula": "ZnSiO3", "space_group": "Ibam", "property": "relaxed structure and formation energy", "method": {"name": "r²SCAN", "program": "dft", "known_error": "On oxides and halides in our tests, it missed measured formation enthalpies by 0.07 eV per atom and volumes by 1% on average. Its competing phases and elements may have used any of our builds. Put on one zero, their energies agreed within 0.13 meV per atom in nine of ten, but about one magnetic run in fifty ended in another state."}, "notes": ["The hull is built from a list of measured and predicted phases of these elements, in the same method. Most of those were relaxed by a learned potential and then loosely by DFT, which in a few left the potential's cell as it was.", "A label such as O1 counts that element's sites, in the structure's order.", "The formation energy is relative to hcp Zn, diamond Si and O₂ molecules.", "The gap in r²SCAN is typically 20 to 30% too narrow, by our tests."], "caution": "Some of these results are doubtful; see the notes after them.", "values": {"formation_energy_eV_per_atom": -2.452, "energy_above_hull_meV_per_atom": 39, "cohesive_energy_eV_per_atom": 5.38, "band_gap_eV": 4.34, "gap_is_direct": false, "least_direct_gap_eV": 4.43, "density_g_per_cm3": 3.8, "volume_Å3_per_atom": 12.36, "magnetic_order": "none", "dimensions_of_bonding": 3, "is_polar": false, "nearest_neighbours_Å": {"Si–O": 1.62, "Zn–O": 1.95}, "neighbours": {"Zn": "4 O at 1.95 Å [ZnO₄, with angles of 91, 110 and 130°]", "Si": "4 O (2 at 1.62 and 2 at 1.63 Å) [SiO₄ tetrahedron, angles 107 to 114°]", "O1": "2 Si at 1.63 Å (151° apart)", "O2": "1 Si at 1.62 Å and 2 Zn at 1.95 Å", "O3": "1 Si at 1.62 Å and 2 Zn at 1.95 Å"}, "shortest_distances_of_other_pairs_Å": {"Zn–Zn": 2.73, "Si–Si": 3.16, "Zn–Si": 3.23}, "lowest_mixture_of_other_formulas": [{"formula": "Zn2SiO4", "space_group": "R-3", "share_of_atoms": 0.7, "formation_energy_eV_per_atom": -2.263, "structure_is_from": "the Materials Project"}, {"formula": "SiO2", "space_group": "P3_221", "share_of_atoms": 0.3, "formation_energy_eV_per_atom": -3.021, "structure_is_from": "the Materials Project"}], "energy_above_that_mixture_meV_per_atom": 39}, "measured": ["Measured on ZnSiO3 (amorphous): density 3.86 g/cm³ (glass).", "Measured on ZnSiO3 (ilmenite, R-3): density 5.253 g/cm³ (X-ray density, powder X-ray diffraction).", "Measured on ZnSiO3 (phase not stated): formation enthalpy -1260 kJ/mol (298 K).", "Measured on ZnSiO3 (C2/c): volume 11.05 Å³/atom (diffraction)."], "structure": {"cell": {"a": 9.385, "b": 9.628, "c": 5.469}, "sites": [["Zn", "8g", 0, 0.1887, 0.25], ["Si", "8j", 0.2085, 0.4179, 0], ["O", "8f", 0.3345, 0, 0.25], ["O", "8j", 0.1189, 0.2742, 0], ["O", "8j", 0.12, 0.8962, 0]], "relaxed_in": "r²SCAN", "before_relaxation": {"source": "a calculated one from the Materials Project", "space_group": "Ibam", "cell": {"a": 9.478, "b": 10.383, "c": 5.524}, "sites": [["Zn", "8g", 0, 0.2092, 0.25], ["Si", "8j", 0.2196, 0.4191, 0], ["O", "8f", 0.3129, 0, 0.25], ["O", "8j", 0.1138, 0.2948, 0], ["O", "8j", 0.1135, 0.8784, 0]]}}, "notes_on_the_results": {"notes": ["DFT reaches this structure both by itself and after a learned potential has taken the relaxation's first steps. No distortion of lower symmetry was looked for, except any that an order of spins or orbitals brings, so the crystal may be unstable against one.", "In a separate calculation of its elastic constants at 0 K, a strain lowered the structure's energy, so it came out mechanically unstable. These values are for it undistorted.", "Through its 4 O, Zn shares edges with 2 Zn, and corners with 4 Si. Through its 4 O, Si shares corners with 4 Zn and 2 Si (Si–O–Si 151°).", "Another structure of this formula, a measured one (COD 2106565) in space group C2/c, lies 11 meV per atom below the crystal. That structure has a formation energy of −2.463 eV per atom and 11.1 Å³ per atom, and is listed with 20 atoms in its primitive cell. On its own mesh of k-points, that structure's gap is 4.2 eV in r²SCAN.", "No moments survive from a start with parallel spins.", "The band gap is indirect, from a point near k = (0.73, 0, 0) to Γ. The least direct gap lies at Γ. Here k is in the reciprocal axes of the conventional cell."]}, "run_times": {"relaxation_and_ground_state": ["The learned potential PET-MAD, first guess at the structure, which DFT may not use (20 atoms): 13 s on 4 vCPUs (Intel Xeon).", "r²SCAN single point, 3 runs (20 atoms): from 14 s (160 k-points) to 21 s (45 k-points, spin-polarised) on 4 vCPUs (AMD EPYC), summing to 56 s.", "r²SCAN relaxation (20 atoms, 45 k-points, 6 steps): 10 s on 16 vCPUs (AMD EPYC).", "r²SCAN relaxation, 2 runs (20 atoms, 24 k-points): 8 s (2 steps) and 17 s (8 steps) on 4 vCPUs (AMD EPYC).", "r²SCAN single point with band energies (20 atoms, 45 k-points, bands at 52 k-points): 10 s on 16 vCPUs (AMD EPYC).", "r²SCAN single point with band energies (20 atoms, 45 k-points, bands at 12 k-points): 16 s on 4 vCPUs (AMD EPYC).", "Together these used 13 vCPU-minutes."]}}